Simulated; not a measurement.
{"material": "amorphous SiO₂/largely crystalline HfO₂ with an oxide layer of 50% Al and 50% P", "family": "dipole layers between amorphous silica and largely crystalline hafnia", "design": {"dopant": "P", "codopant": "Al", "share": 50}, "added_cations_1e14_per_cm2": {"Al": 3.63, "P": 3.63}, "method": "Learned potentials made this structure. NEP89 quenched the two films, and PET-MAD relaxed them, and then, with every mass set to 25 u, melted the middle of the stack at 5000 K, held it at 3200 K for 4.5 ps, cooled it to 1400 K in 9 ps and then to 100 K, and relaxed it. r²SCAN at 500 eV (PAW, Γ point, dipole correction) then relaxed it for up to 12 steps, towards 0.12 eV/Å. Atoms tagged 0 stayed where the potentials put them, and those tagged 2 moved as one body. The undoped stacks' and crystalline oxides' values were calculated beforehand in the DFT code, with the same PAW files. A threshold shift is the vacuum step of a blank, which is the same stack with a layer of HfO₂, less this stack's. In trials with P alone, no chain of bonds joined the silica to the hafnia in 3 of 16 cells. The shift of such a cell is that of two separate faces with the oxide between them, and not of a bonded gate stack.", "check_against_measurements": "This method missed its check: for six elements, differences between mean shifts were 0.32 V off, where 0.25 was allowed and predicting no change gives 0.44. That supports a large change's direction, and not its size. The other quantities are unchecked. Measured with Al alone, in other stacks: +40 mV for each 10¹⁴/cm² (Suarez-Segovia et al., IEEE Electron Device Letters), and +0.12 V for 0.56 nm of its oxide (Zheng et al., IEEE Transactions on Electron Devices, 2022). No measured shift was compared for P.", "limits": "There is no silicon channel, gate metal or fixed charge, and the layer was put at the interface by hand. The potentials have no explicit long-range electrostatics. PET-MAD's energies favour large dipoles more than r²SCAN's do, so it probably exaggerates differences between layers. The slab's free faces can set its gap. The melt's height is fixed by an assumed volume for each oxide, which the added thickness mostly repeats.", "note": "This is one small glass. Its step scatters from glass to glass by 0.6 to 1.2 V, depending on the layer, so only the mean of many is a prediction. A state's shares are as the DFT code divides it among the atoms, and another division would give other shares.", "zero_of_the_shifts": "The blank only adds HfO₂ to HfO₂, which should shift nothing, yet its vacuum step lies 0.26 ± 0.05 V from that of the stack with no layer, for an unknown cause. So the zero of these shifts is unsure by about that much, and those from the blank were mostly more negative than the measured ones. This layer's mean shift is negative from the blank and positive from the stack with no layer, so the calculation doesn't show which way it moves a threshold.", "threshold_shift_of_all_cells_V": {"mean": -0.025, "standard_error": 0.11, "cells": 124, "mean_from_the_stack_with_no_layer": 0.246}, "r2SCAN": {"vacuum_step_hafnia_less_silica_eV": -2.139, "slab_gap_eV": 3.684, "highest_filled_state_shares": {"O": 0.94, "Si": 0.0, "Hf": 0.0, "P": 0.05, "Al": 0.01}, "lowest_empty_state_shares": {"O": 0.39, "Si": 0.0, "Hf": 0.6, "P": 0.0, "Al": 0.0}, "threshold_shift_V": 0.849, "largest_force_left_eV_per_angstrom": 0.08, "dopants": {"Al": {"effective_coordination_number": 3.91, "oxygen_bond_angstrom": 1.768, "share_of_its_oxygens_on_Si": 0.21, "share_of_its_oxygens_on_Hf": 0.43}, "P": {"effective_coordination_number": 3.93, "oxygen_bond_angstrom": 1.538, "share_of_its_oxygens_on_Si": 0.19, "share_of_its_oxygens_on_Hf": 0.44}}, "Si_O_Si_bridges": 45, "oxygens_on_one_Si": 6, "O_O_bonds": 0}, "structure_from_the_learned_potentials": {"cell_angstrom": [10.5, 10.5, 29.0], "elements": "O O O Si O Si Si Si Si O O O Si O O Si O O Si O Si O O Si O Si O Si O Si O O O O O Si O O Si O Si O O O O O O Si O O O O O O O Si O Si Si Si Si O Si O O O O O Si O O O O Hf O Hf Hf O O O O O O O O O Hf Hf O O O Hf O Hf O O O O Hf O Hf O O O Hf O Hf Hf O O O O Hf Hf Hf O Hf Hf O Hf O O O Hf Hf Hf O O O Hf O Hf O O O O O O O O Hf O O O O O P O O Al O Al O P Al O O P O O O O O Al O O P O", "tags": "101001111001011111000011000010001111110101010010000100011110101101010100221221221222211121211122222122112111212212211112111122121221112121111222111111111111111111111111", "positions_angstrom": [[0.083, 3.667, 9.43], [8.64, 5.703, 7.329], [2.177, 9.744, 8.891], [5.654, 4.928, 6.52], [6.681, 10.021, 8.629], [5.373, 0.361, 8.395], [0.584, 3.852, 11.018], [3.759, 6.003, 13.168], [1.291, 4.645, 8.939], [6.353, 4.644, 7.966], [8.553, 8.902, 7.211], [1.152, 2.627, 11.858], [1.719, 0.686, 8.31], [7.216, 0.739, 11.359], [8.571, 6.385, 11.57], [8.645, 10.424, 11.17], [4.416, 9.755, 7.67], [10.042, 0.562, 11.71], [2.967, 1.622, 5.741], [2.766, 3.223, 5.43], [8.082, 9.222, 8.708], [2.188, 3.916, 7.799], [7.901, 7.826, 9.485], [1.058, 1.099, 11.34], [8.873, 7.211, 5.182], [7.969, 4.474, 8.176], [9.904, 9.843, 5.17], [2.728, 4.519, 6.384], [2.497, 5.125, 13.535], [0.227, 0.651, 5.711], [0.451, 7.987, 6.552], [4.494, 1.259, 5.248], [4.756, 1.346, 12.446], [9.021, 10.191, 9.594], [8.086, 4.48, 9.791], [3.407, 8.795, 8.501], [1.311, 1.33, 9.732], [6.176, 7.2, 11.305], [8.563, 2.838, 5.788], [2.238, 0.329, 12.133], [8.208, 5.837, 5.758], [4.937, 0.849, 9.88], [2.876, 1.287, 7.335], [9.775, 0.954, 16.998], [8.455, 3.114, 7.402], [5.592, 3.574, 5.654], [7.233, 4.161, 12.357], [9.53, 8.482, 5.998], [0.432, 0.506, 7.327], [6.58, 5.996, 5.711], [1.726, 0.815, 5.049], [1.818, 4.839, 10.498], [4.114, 5.325, 6.645], [0.811, 6.047, 8.338], [7.326, 1.817, 5.373], [7.719, 7.635, 11.092], [5.165, 9.46, 11.733], [3.359, 0.902, 13.227], [4.769, 7.986, 11.205], [1.43, 6.865, 7.086], [5.574, 0.49, 11.356], [1.761, 5.754, 5.935], [8.367, 4.811, 11.36], [9.789, 4.255, 11.857], [8.563, 4.352, 5.103], [3.663, 7.078, 11.963], [5.712, 1.647, 7.487], [4.229, 8.145, 9.706], [5.797, 2.002, 5.916], [8.29, 8.968, 11.824], [2.737, 7.598, 7.716], [9.898, 2.016, 5.407], [8.277, 3.101, 22.138], [9.751, 10.1, 23.522], [2.984, 7.82, 16.393], [9.753, 3.1, 23.522], [1.914, 8.35, 22.419], [6.747, 8.385, 20.302], [0.547, 4.848, 23.89], [3.027, 6.6, 22.134], [7.516, 3.05, 18.35], [5.748, 6.602, 21.941], [8.606, 1.351, 23.951], [3.355, 4.85, 23.949], [8.275, 6.603, 22.138], [4.537, 1.398, 19.407], [5.841, 3.133, 19.66], [2.678, 8.543, 18.301], [0.546, 8.351, 23.893], [4.689, 6.035, 16.644], [5.747, 10.1, 21.941], [5.601, 10.19, 19.834], [2.362, 3.077, 18.478], [0.59, 6.459, 19.584], [0.5, 3.099, 21.934], [5.795, 1.35, 23.898], [3.029, 3.1, 22.134], [8.606, 8.352, 23.951], [4.501, 3.099, 23.524], [6.808, 10.17, 18.198], [7.164, 1.352, 22.426], [3.354, 1.351, 23.948], [4.195, 7.009, 14.389], [4.912, 1.363, 16.073], [7.166, 4.851, 22.424], [9.1, 9.759, 19.24], [5.232, 6.751, 19.846], [0.353, 10.299, 19.955], [0.498, 10.099, 21.935], [7.063, 4.736, 20.304], [0.498, 6.601, 21.936], [8.607, 4.853, 23.95], [7.882, 8.299, 18.403], [7.162, 8.352, 22.428], [1.916, 4.849, 22.419], [1.729, 1.286, 20.373], [3.381, 4.823, 17.894], [3.498, 1.642, 17.616], [9.932, 4.541, 19.534], [4.498, 10.1, 23.525], [1.472, 8.435, 20.224], [6.201, 3.6, 14.618], [1.772, 4.913, 20.337], [8.239, 5.061, 18.635], [1.915, 1.351, 22.418], [9.751, 6.601, 23.522], [9.136, 6.875, 19.265], [5.796, 4.85, 23.895], [3.742, 10.12, 17.436], [4.499, 6.599, 23.525], [5.75, 3.1, 21.94], [8.302, 1.146, 18.52], [5.326, 8.498, 15.994], [0.571, 9.604, 15.856], [3.353, 8.35, 23.947], [4.583, 4.778, 19.652], [0.546, 1.351, 23.89], [7.008, 1.322, 20.264], [0.798, 7.734, 17.954], [4.291, 8.666, 19.67], [0.858, 3.122, 19.853], [3.026, 10.101, 22.135], [8.275, 10.101, 22.138], [5.794, 8.35, 23.9], [2.828, 2.238, 13.917], [9.359, 4.929, 16.884], [0.662, 0.347, 16.737], [3.263, 6.659, 18.838], [3.693, 10.222, 14.28], [2.27, 3.723, 14.558], [0.302, 6.508, 15.564], [10.443, 8.008, 16.402], [8.77, 8.223, 16.718], [6.441, 4.77, 13.598], [5.072, 3.114, 15.824], [0.71, 4.037, 15.386], [9.86, 1.669, 19.64], [0.264, 5.164, 16.304], [1.262, 5.247, 17.537], [3.405, 3.779, 15.956], [7.066, 5.955, 14.187], [1.734, 1.341, 16.354], [6.669, 6.572, 18.418], [4.516, 10.117, 15.781], [5.02, 4.985, 12.949], [4.97, 3.307, 17.682], [4.344, 7.306, 15.876], [1.261, 10.313, 18.133]]}, "structure_after_r2SCAN": {"cell_angstrom": [10.5, 10.5, 29.0], "elements": "O O O Si O Si Si Si Si O O O Si O O Si O O Si O Si O O Si O Si O Si O Si O O O O O Si O O Si O Si O O O O O O Si O O O O O O O Si O Si Si Si Si O Si O O O O O Si O O O O Hf O Hf Hf O O O O O O O O O Hf Hf O O O Hf O Hf O O O O Hf O Hf O O O Hf O Hf Hf O O O O Hf Hf Hf O Hf Hf O Hf O O O Hf Hf Hf O O O Hf O Hf O O O O O O O O Hf O O O O O P O O Al O Al O P Al O O P O O O O O Al O O P O", "tags": "101001111001011111000011000010001111110101010010000100011110101101010100221221221222211121211122222122112111212212211112111122121221112121111222111111111111111111111111", "positions_angstrom": [[0.103, 3.674, 9.445], [8.64, 5.703, 7.329], [2.199, 9.75, 8.894], [5.654, 4.928, 6.52], [6.681, 10.021, 8.629], [5.371, 0.354, 8.373], [0.612, 3.896, 11.018], [3.818, 6.152, 13.176], [1.307, 4.653, 8.937], [6.353, 4.644, 7.966], [8.553, 8.902, 7.211], [1.155, 2.668, 11.864], [1.719, 0.686, 8.31], [7.224, 0.796, 11.32], [8.646, 6.459, 11.553], [8.656, 10.482, 11.144], [4.422, 9.752, 7.636], [10.053, 0.613, 11.697], [2.967, 1.622, 5.741], [2.766, 3.223, 5.43], [8.082, 9.222, 8.708], [2.188, 3.916, 7.799], [7.904, 7.841, 9.496], [1.076, 1.144, 11.339], [8.873, 7.211, 5.182], [7.969, 4.474, 8.176], [9.904, 9.843, 5.17], [2.728, 4.519, 6.384], [2.559, 5.287, 13.571], [0.227, 0.651, 5.711], [0.451, 7.987, 6.552], [4.494, 1.259, 5.248], [4.786, 1.453, 12.389], [9.026, 10.207, 9.578], [8.115, 4.514, 9.791], [3.424, 8.797, 8.485], [1.331, 1.341, 9.736], [6.213, 7.268, 11.341], [8.563, 2.838, 5.788], [2.267, 0.422, 12.168], [8.208, 5.837, 5.758], [4.92, 0.864, 9.846], [2.876, 1.287, 7.335], [9.966, 1.21, 16.986], [8.455, 3.114, 7.402], [5.592, 3.574, 5.654], [7.272, 4.296, 12.341], [9.53, 8.482, 5.998], [0.432, 0.506, 7.327], [6.58, 5.996, 5.711], [1.726, 0.815, 5.049], [1.847, 4.865, 10.491], [4.114, 5.325, 6.645], [0.811, 6.047, 8.338], [7.326, 1.817, 5.373], [7.753, 7.691, 11.106], [5.176, 9.534, 11.718], [3.402, 1.055, 13.211], [4.812, 8.057, 11.18], [1.43, 6.865, 7.086], [5.582, 0.556, 11.313], [1.761, 5.754, 5.935], [8.424, 4.891, 11.338], [9.831, 4.329, 11.865], [8.563, 4.352, 5.103], [3.691, 7.182, 11.947], [5.712, 1.647, 7.487], [4.298, 8.163, 9.668], [5.797, 2.002, 5.916], [8.312, 9.035, 11.821], [2.737, 7.598, 7.716], [9.898, 2.016, 5.407], [8.499, 3.432, 22.137], [9.973, 10.431, 23.521], [3.151, 8.065, 16.394], [9.975, 3.432, 23.521], [2.136, 8.681, 22.418], [6.984, 8.704, 20.306], [0.769, 5.18, 23.889], [3.249, 6.931, 22.134], [7.725, 3.364, 18.368], [5.97, 6.933, 21.94], [8.828, 1.683, 23.95], [3.576, 5.182, 23.948], [8.497, 6.935, 22.137], [4.766, 1.686, 19.398], [6.051, 3.428, 19.639], [2.901, 8.807, 18.299], [0.768, 8.682, 23.892], [4.866, 6.288, 16.613], [5.969, 10.432, 21.94], [5.833, 10.485, 19.831], [2.593, 3.362, 18.498], [0.797, 6.771, 19.598], [0.722, 3.431, 21.933], [6.017, 1.681, 23.896], [3.251, 3.432, 22.133], [8.828, 8.684, 23.95], [4.723, 3.43, 23.524], [7.026, 10.474, 18.181], [7.386, 1.683, 22.425], [3.575, 1.682, 23.947], [4.28, 7.199, 14.362], [5.079, 1.595, 16.06], [7.388, 5.182, 22.423], [9.302, 10.093, 19.274], [5.466, 7.038, 19.836], [0.572, 10.621, 19.953], [0.72, 10.43, 21.934], [7.255, 5.072, 20.305], [0.72, 6.932, 21.935], [8.829, 5.184, 23.949], [8.117, 8.617, 18.398], [7.384, 8.683, 22.427], [2.138, 5.18, 22.418], [1.941, 1.61, 20.378], [3.588, 5.104, 17.875], [3.682, 1.903, 17.619], [10.137, 4.868, 19.565], [4.72, 10.431, 23.524], [1.701, 8.76, 20.224], [6.356, 3.796, 14.617], [1.993, 5.226, 20.335], [8.454, 5.379, 18.652], [2.137, 1.682, 22.417], [9.973, 6.932, 23.521], [9.351, 7.191, 19.278], [6.017, 5.181, 23.894], [3.942, 10.375, 17.433], [4.72, 6.93, 23.524], [5.972, 3.431, 21.939], [8.519, 1.455, 18.506], [5.47, 8.736, 15.907], [0.796, 9.878, 15.85], [3.575, 8.682, 23.946], [4.807, 5.066, 19.621], [0.768, 1.682, 23.889], [7.233, 1.629, 20.266], [1.008, 8.02, 17.958], [4.531, 8.954, 19.659], [1.075, 3.444, 19.847], [3.248, 10.432, 22.134], [8.497, 10.433, 22.137], [6.016, 8.682, 23.899], [2.887, 2.409, 13.88], [9.551, 5.218, 16.912], [0.862, 0.62, 16.731], [3.484, 6.936, 18.835], [3.768, 10.425, 14.306], [2.384, 3.878, 14.585], [0.495, 6.759, 15.57], [10.677, 8.281, 16.39], [9.01, 8.521, 16.727], [6.521, 4.949, 13.572], [5.237, 3.338, 15.819], [0.852, 4.256, 15.434], [10.087, 1.994, 19.603], [0.455, 5.423, 16.319], [1.463, 5.511, 17.544], [3.561, 3.967, 15.955], [7.128, 6.16, 14.117], [1.917, 1.633, 16.356], [6.884, 6.9, 18.4], [4.664, 10.359, 15.756], [5.071, 5.118, 12.98], [5.176, 3.572, 17.66], [4.49, 7.544, 15.829], [1.467, 10.603, 18.131]]}, "run_times": ["melt and quench of 2 cells with the learned potential PET-MAD, 64 runs (168 atoms): 2,604 to 7,128 s each on 4 vCPUs (AMD EPYC, Intel Xeon).", "r²SCAN relaxation, 127 runs (168 atoms): 114 to 1,436 s each on 16 vCPUs (AMD EPYC, Intel Xeon).", "HSE06 single point, 4 runs (168 atoms): 409 to 771 s each on 16 vCPUs (AMD EPYC, Intel Xeon)."]}